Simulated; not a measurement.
{"formula": "MnIn2Cl2F2", "space_group": "C2/m", "property": "magnetocrystalline anisotropy and orbital moments", "method": {"name": "r²SCAN with spin–orbit coupling, in the projected form, by second variation", "program": "dft", "known_error": "On insulators with first-row d³ or high-spin d⁵ ions in our tests, it missed the measured anisotropy by up to 0.35 meV per magnetic atom. On eight of those in the DFT code, second variation missed by up to 0.13 meV, which was half of that crystal's measured value, and gave the wrong sign for one with a tiny anisotropy. r²SCAN has no unique form for spins that can tilt. On 60 random magnets with small cells, in the DFT code but with older PAW data and coarser k-meshes, the spin–orbit part in its multicollinear form, which we trust less, differed from the projected form's by a median of 21%, and had the other sign for 6. In the projected form, second variation came within 10% of self-consistent runs for 56 of the 58 of those that had both."}, "notes": ["These values belong to the calculated collinear order, which may well not be the real one, and another order would have others.", "The anisotropy is for 0 K, and includes the dipolar energy. We haven't tested the orbital moments against measurements.", "The remaining notes are on the crystal's structure and ground state.", "In our tests on five chlorides and bromides, the gap in r²SCAN with a U was up to 1.5 eV too narrow. We have tested no fluoride, whose gap may be several eV too narrow.", "r²SCAN+U+rVV10 can choose the wrong magnetic order, or give one to a crystal that really has none."], "caution": "Some of these results are doubtful; see the notes after them.", "values": {"anisotropy_constant_MJ_per_m3": 0.099, "anisotropy_energy_meV_per_magnetic_atom": 0.092, "easy_axis": "[1 −0.06 0.31]", "hard_axis": "[0 1 −0.01]", "direction_is_clear_of_the_known_error": false, "orbital_moments_μB": {"spins along [1 −0.06 0.31]": {"Mn": 0.005}, "spins along [0.08 0.03 1]": {"Mn": 0.003}}}, "structure": {"cell": {"a": 12.344, "b": 3.646, "c": 7.002, "beta": 107.66}, "sites": [["Mn", "2a", 0, 0, 0], ["In", "4i", 0.2137, 0, 0.7242], ["Cl", "4i", 0.4818, 0, 0.7425], ["F", "4i", 0.1774, 0, 0.0509]], "relaxed_in": "r²SCAN+U+rVV10 (U = 1.7 eV on Mn)", "starting_structure": "a calculated one from the Alexandria database"}, "ground_state": {"method": "r²SCAN+U+rVV10", "program": "dft", "energy_above_hull_meV_per_atom": 28, "magnetic_order": "antiferromagnetic"}, "notes_on_the_results": {"notes": ["In the calculated order, spins are opposed in all of the Mn–Mn pairs at 3.65 Å. The real crystal's pattern can be another.", "Spin–orbit coupling is added to the collinear state by second variation. In r²SCAN the spin moments within atomic spheres are Mn ±4.16, F ±0.03 μB. This calculation leaves out the U, so its moments and gap differ from the ground state's. Without spin–orbit coupling, and on a rough k-mesh, the gap is about 2.6 eV.", "The easiest direction comes out as [1 −0.06 0.31]. Spins along [0.08 0.03 1] cost 0.092 meV per magnetic atom more, and along [0 1 −0.01], the hardest, 0.153. The barrier between the first two is K = 0.099 MJ/m³. In our tests on insulators semilocal functionals have missed by as much as this K, so which direction is easiest is in some doubt. The order has less symmetry than the crystal, and this is for the domain whose spins are reversed by the shortest step along [110] and kept by that along [1 −1 0].", "In meV per magnetic atom, the energy along [0.08 0.03 1] less that along [1 −0.06 0.31] is made of +0.072 from spin–orbit coupling in second variation and +0.021 from the dipolar fields between the atoms (without a sample's shape). Half the change in each element's spin–orbit energy is Mn +0.052, In +0.008, Cl +0.032, F −0.019. That splits what two elements cause together equally between them, and would add up to the first part if second order were exact.", "Orbital moments are means over a site's atoms, projected on orthogonalised (Löwdin) atomic orbitals, in second variation, and positive where parallel to the atom's spin.", "The dipolar part is summed over the spin density of the run without spin–orbit coupling. It leaves out each atom's field on itself, taking an atom to be all the points that lie nearest to it. With touching spheres as the atoms, it would be +0.004 meV per magnetic atom, in place of +0.021.", "In its projected form, r²SCAN sees the spin density only along the direction that is being tested, so a tilt of the spins away from that direction has no exchange field.", "The finest k-mesh has 288 points, with a smearing of 0.05 eV. The directions are compared by their free energies at that smearing. The PAW data and the cutoff, of 627 eV, are the defaults of the DFT code."]}, "run_times": {"this_property": ["r²SCAN single point (14 atoms, 36 k-points, spin-polarised): 27 s on 4 vCPUs (Intel Xeon).", "NumPy and SciPy, dipolar sum over the spin density: 13 s on 4 vCPUs (Intel Xeon).", "r²SCAN single point with force-theorem magnetic anisotropy, continued from the converged state (14 atoms, 36 k-points, 288-point k-mesh for the non-self-consistent bands, spin-polarised): 6.1 min on 4 vCPUs (Intel Xeon).", "Together these used 27 vCPU-minutes."]}}